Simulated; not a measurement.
{"formula": "SnGe2As4", "space_group": "P-42m", "property": "orbital make-up of the electronic states", "method": {"name": "r²SCAN+rVV10, with Löwdin's projections of the states", "program": "our DFT code", "known_error": "In our tests on 61 crystals, our DFT code and VASP agreed within 0.05 eV on a centre and 1 point on a share nine times in ten, but another choice of orbitals often changes a share by 10 to 60% of itself, and typically moves a centre by 0.1 eV, or by 0.3 for an early metal's d and 0.7 for a metal's p."}, "notes": ["Our DFT code projects the states on free atoms' orbitals, made orthogonal by Löwdin's method, and our own script averages over energy, so counts and shares are approximate.", "A shell's centre is the mean energy of the middle 80% of its filled states, over all its element's atoms, and its marks are the means around their 10% and 90% points. Its count includes its share of the bonds, so a formally empty shell has one too.", "Energies are from the valence-band top, and states are counted down to −17 eV. A shell may have gaps between its marks, so its centre is a mean and needn't be a level. Weight in a distant band can pull a mark far out, and the centre too.", "The shares of the highest filled and the lowest empty state are means over any states that are degenerate with them. Those within 0.3 eV can differ, since a flatter band nearby can outweigh that state.", "The rest of the states lies in shells that aren't named, such as most elements' outer s, or in no orbital, as between the atoms.", "These states are calculated without spin–orbit coupling, which would split Sn 5p."], "caution": "The crystal's structure or ground state is in some doubt; see the notes after the results.", "structure": {"cell": {"a": 5.508, "c": 5.667}, "sites": [["Sn", "1a", 0, 0, 0], ["Ge", "2f", 0.5, 0, 0.5], ["As", "4n", 0.2896, 0.2896, 0.2353]], "relaxed_in": "r²SCAN+rVV10", "starting_structure": "a calculated one from the Alexandria database"}, "values": {"filled_shells": {"Sn 5s": {"electrons_per_atom": 1.3, "centre_eV": -7.72, "lower_mark_eV": -12.1, "upper_mark_eV": -4.1}, "Sn 5p": {"electrons_per_atom": 2.3, "centre_eV": null, "lower_mark_eV": null, "upper_mark_eV": -0.9}, "Ge 4s": {"electrons_per_atom": 1.4, "centre_eV": -9.07, "lower_mark_eV": -12.8, "upper_mark_eV": -5.2}, "Ge 4p": {"electrons_per_atom": 2.5, "centre_eV": null, "lower_mark_eV": null, "upper_mark_eV": -1.4}, "As 4s": {"electrons_per_atom": 1.7, "centre_eV": -10.44, "lower_mark_eV": -12.7, "upper_mark_eV": -3.7}, "As 4p": {"electrons_per_atom": 3.4, "centre_eV": -2.99, "lower_mark_eV": -7.3, "upper_mark_eV": -0.7}}, "shares_within_0.3_eV_of_the_valence_band_top_percent": {"As 4p": 67, "As 4s": 10, "Sn 5p": 10, "Ge 4p": 9, "Ge 4s": 1, "the rest": 2}, "shares_within_0.3_eV_of_the_conduction_band_bottom_percent": {"As 4p": 56, "Ge 4s": 17, "Sn 5s": 15, "Ge 4p": 3, "Sn 5p": 2, "As 4s": 1, "the rest": 7}, "shares_of_the_highest_filled_state_percent": {"As 4p": 64, "Ge 4p": 25, "As 4s": 10, "the rest": 2}, "shares_of_the_lowest_empty_state_percent": {"As 4p": 58, "Ge 4s": 19, "Sn 5s": 16, "the rest": 7}}, "ground_state": {"method": "r²SCAN+rVV10", "program": "our DFT code", "energy_above_hull_meV_per_atom": 54, "magnetic_order": "none"}, "notes_on_the_results": {"notes": ["Part of Sn 5p lies far down, among the s bands, which pull its lower mark down to −11.5 eV, and can pull its centre too, which comes out at −3.99 eV, so neither is given as a value.", "Part of Ge 4p lies far down, among the s bands, which pull its lower mark down to −11.4 eV, and can pull its centre too, which comes out at −4.33 eV, so neither is given as a value.", "The remaining notes are on the crystal's structure and ground state.", "In r²SCAN+rVV10, a gap as narrow as this crystal's is often half the real one, or less."]}, "run_times": {"this_property": ["Our DFT code, r²SCAN+rVV10 single point with density of states (7 atoms, 180 k-points, 10×10×10 k-mesh for the density of states): 19 s on 16 vCPUs (AMD EPYC)."]}}